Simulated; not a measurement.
{"formula": "NaTlMnCl4", "space_group": "P2_1/m", "property": "band gap", "method": {"name": "HSE06, without phonons or spin–orbit coupling, but for the values that name the coupling", "program": "dft", "known_error": "In our tests on 44 magnetic insulators of 3d metals, HSE06 missed the measured gap, mostly an edge of absorption, by 0.7 eV on average, and was usually too wide."}, "notes": ["HSE06's band edges were sought on its k-mesh, at points where the ground state's bands lie at or near their edges, and where its own levels pointed to a narrower gap. So a place that symmetry doesn't fix is usually taken from those bands, and is only rough.", "Excitations within a partly filled d shell can absorb light far below this gap.", "That is with the moments along c, and is only an estimate, since a magnet's band edges may be other states in the two methods.", "Coordinates of k are in the reciprocal axes of the conventional cell.", "The remaining notes are on the crystal's structure and ground state.", "r²SCAN+U+rVV10 can choose the wrong magnetic order, or give one to a crystal that really has none."], "structure": {"cell": {"a": 6.756, "b": 6.897, "c": 8.466, "beta": 107.4}, "sites": [["Na", "2e", 0.2168, 0.25, 0.0571], ["Tl", "2e", 0.236, 0.25, 0.5539], ["Mn", "2e", 0.7626, 0.25, 0.174], ["Cl", "2e", 0.5289, 0.25, 0.9068], ["Cl", "2e", 0.574, 0.25, 0.3661], ["Cl", "4f", -0.0071, 0.4942, 0.7813]], "relaxed_in": "r²SCAN+U+rVV10 (U = 1.7 eV on Mn)", "starting_structure": "a calculated one from the Alexandria database"}, "values": {"band_gap_eV": 4.86, "gap_type": "indirect", "valence_top_at": "zone-boundary point k = (0, 0.5, 0.5)", "conduction_bottom_at": "near k = (0.5, 0.37, 0)", "least_direct_gap_eV": 5.05, "least_direct_gap_at": "zone-boundary point k = (0, 0, 0.5)", "band_gap_with_spin_orbit_eV": 4.55, "sizes_of_the_largest_moments_within_atomic_spheres_μB": {"Mn": 4.3}}, "ground_state": {"method": "r²SCAN+U+rVV10", "program": "dft", "energy_above_hull_meV_per_atom": 85, "band_gap_eV": 4.2, "band_gap_with_spin_orbit_eV": 3.88, "magnetic_order": "antiferromagnetic"}, "notes_on_the_results": {"notes": ["The gap with spin–orbit coupling is HSE06's, less the 0.31 eV that the coupling takes from the gap in r²SCAN+U+rVV10 on this structure."]}, "run_times": {"this_property": ["HSE06 single point with band energies (14 atoms, 18 k-points, bands at 9 k-points, spin-polarised): 43 s on 16 vCPUs (Intel Xeon)."]}}